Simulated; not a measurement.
{"formula": "Li4Ni3SnO8", "space_group": "C2/m", "property": "electric field gradients and quadrupole couplings", "method": {"name": "r²SCAN+U (U = 2.4 eV on Ni)", "program": "our DFT code", "known_error": "In our tests on 74 crystals, none a known magnet or with a U, 83 quadrupole couplings lay typically 10% from the measured ones, but small ones can be far off, and in four salts with nearly degenerate d orbitals Fe's Mössbauer splittings were mostly 1.6 to 3 times too large."}, "notes": ["The gradients are for atoms at rest. Vzz is the tensor's principal value of largest size. A coupling is the size of eQVzz/h, for the isotope's tabulated quadrupole moment Q (Stone, IAEA, INDC(NDS)-0833, 2021). A site's number counts its element's sites in the structure's order.", "Spin–orbit coupling is left out, which can move the gradients at and beside Sn. In our tests it moved some heavy elements' by next to nothing, and Bi's in Bi₂Se₃ by over half.", "The gradients are those of the magnetic state, whose order, uneven filling of the orbitals or slight distortion can give a site a gradient or an asymmetry that the structure's symmetry forbids. Where it makes a site's atoms differ, the largest is given. An NQR line leaves out the hyperfine field of that order, which would split it.", "The remaining notes are on the crystal's structure and ground state.", "In our tests on oxides of divalent Mn or Ni, the gap in r²SCAN with a U was mostly too narrow, by up to 1.8 eV.", "r²SCAN+U can choose the wrong magnetic order, or give one to a crystal that really has none."], "caution": "Some of these results are doubtful; see the notes after them.", "structure": {"cell": {"a": 10.187, "b": 5.93, "c": 5.933, "beta": 125.79}, "sites": [["Li", "2a", 0, 0, 0], ["Li", "2b", 0, 0.5, 0], ["Li", "4e", 0.25, 0.25, 0], ["Ni", "2c", 0, 0, 0.5], ["Ni", "4f", 0.25, 0.25, 0.5], ["Sn", "2d", 0, 0.5, 0.5], ["O", "4i", 0.2483, 0, 0.7037], ["O", "4i", 0.2543, 0, 0.2407], ["O", "8j", 0.0171, 0.2513, 0.2744]], "relaxed_in": "r²SCAN+U (U = 2.4 eV on Ni)", "starting_structure": "a calculated one from the Alexandria database"}, "values": {"sites": {"Li1": {"Vzz_1e21_V_per_m2": -0.042, "asymmetry": 0.88, "Vzz_axis": "at 14° to its shortest bond (to O)", "isotope": "7Li", "quadrupole_coupling_size_MHz": 0.04, "highest_NQR_line_MHz": 0.023}, "Li2": {"Vzz_1e21_V_per_m2": 0.102, "asymmetry": 0.31, "Vzz_axis": "at 80° to its shortest bond (to O)", "isotope": "7Li", "quadrupole_coupling_size_MHz": 0.098, "highest_NQR_line_MHz": 0.05}, "Li3": {"Vzz_1e21_V_per_m2": -0.22, "asymmetry": 0.24, "Vzz_axis": "at 13° to its shortest bond (to O)", "isotope": "7Li", "quadrupole_coupling_size_MHz": 0.209, "highest_NQR_line_MHz": 0.106}, "Ni1": {"Vzz_1e21_V_per_m2": 0.35, "asymmetry": 0.72, "isotope": "61Ni", "quadrupole_coupling_size_MHz": 1.37, "highest_NQR_line_MHz": 0.742}, "Ni2": {"Vzz_1e21_V_per_m2": -3.62, "asymmetry": 0.36, "isotope": "61Ni", "quadrupole_coupling_size_MHz": 14.2, "highest_NQR_line_MHz": 7.24}, "Sn": {"Vzz_1e21_V_per_m2": -5.25, "asymmetry": 0.22}, "O1": {"Vzz_1e21_V_per_m2": -7.94, "asymmetry": 0.51, "isotope": "17O", "quadrupole_coupling_size_MHz": 4.91, "highest_NQR_line_MHz": 1.41}, "O2": {"Vzz_1e21_V_per_m2": 2.43, "asymmetry": 0.29, "isotope": "17O", "quadrupole_coupling_size_MHz": 1.5, "highest_NQR_line_MHz": 0.443}, "O3": {"Vzz_1e21_V_per_m2": 5.43, "asymmetry": 0.7, "isotope": "17O", "quadrupole_coupling_size_MHz": 3.36, "highest_NQR_line_MHz": 0.935}}}, "ground_state": {"method": "r²SCAN+U", "program": "our DFT code", "energy_above_hull_meV_per_atom": 23, "magnetic_order": "ferromagnetic"}, "notes_on_the_results": {"notes": ["The gradient at Ni1 and Ni2 is less sure than the known error says. In our repeats of gradients over 0.3 × 10²¹ V/m² that passed our other checks, our DFT code's and VASP's sizes differed by over a quarter at 17 of 48 sites of Ni and 12 of 44 of Ir, against 4% of all others.", "Where the asymmetry is near 1, Vzz's sign and axis say little.", "The remaining notes are on the crystal's structure and ground state.", "The electrons with a U may settle in several states, and this is the lowest that a search found in this cell."]}, "run_times": {"this_property": ["Our DFT code, r²SCAN+U single point with electric field gradients (16 atoms, 384 k-points, spin-polarised): 58 s on 16 vCPUs (Intel Xeon)."]}}